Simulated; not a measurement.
{"formula": "FeGe2", "space_group": "I4/mcm", "property": "relaxed structure and ground state", "method": {"name": "r²SCANh", "program": "dft", "in_general": "The crystal is relaxed with density functional theory in a plane-wave PAW code, using r²SCANh, a hybrid of r²SCAN with a tenth of exact exchange, with spin. DFT starts from a learned potential's guess (PET-MAD or PET-OMat) where that lies near the starting structure, and from the starting structure too where the guess goes far. A few collinear magnetic orders are tried wherever a moment survives, and the relaxation keeps the starting symmetry unless such an order lowers it. All this is at 0 K, for perfectly ordered crystals, without zero-point energy, spin–orbit coupling, a Hubbard U or long-range dispersion forces. Here r²SCAN relaxes each crystal first and searches its magnetic orders. r²SCANh then relaxes it again on a coarser k-mesh, and its energy is corrected to the usual mesh by the change that r²SCAN shows between the two. That leaves an error of about 2 meV per atom in an insulator, and up to 20 in a metal. Where both functionals give a crystal no moments and a gap of over 0.15 eV, and r²SCAN shows that the coarser mesh displaces its structure, that is corrected in the same way.", "caveats": ["In a magnetic alloy or element, r²SCANh has several states of the d orbitals, and one of lower symmetry may lie below this one. In our tests in HSE06 one did in four of eight such metals, by 0.04 to 0.21 eV per atom. Opposed spins can themselves lower the symmetry and reach such a state, so the difference between the two orders may be off by as much."]}, "notes": ["In a magnetic alloy or element, r²SCANh has several states of the d orbitals, and one of lower symmetry may lie below this one. In our tests in HSE06 one did in four of eight such metals, by 0.04 to 0.21 eV per atom. Opposed spins can themselves lower the symmetry and reach such a state, so the difference between the two orders may be off by as much.", "r²SCANh began from r²SCAN's result, and ran on a coarser k-mesh. Its energy is corrected to the usual mesh by the change that r²SCAN shows between the two, which in a metal leaves it uncertain by 5 to 20 meV per atom."], "structure": {"cell": {"a": 5.955, "c": 4.929}, "sites": [["Fe", "4a", 0, 0, 0.25], ["Ge", "8h", 0.1539, 0.6539, 0]], "relaxed_in": "r²SCANh", "starting_structure": "a calculated one from the Materials Project", "before_relaxation": {"space_group": "I4/mcm", "cell": {"a": 5.919, "c": 4.903}, "sites": [["Fe", "4a", 0, 0, 0.25], ["Ge", "8h", 0.1549, 0.6549, 0]]}}, "values": {"volume_Å3_per_atom": 14.57, "density_g_per_cm3": 7.64, "formation_energy_eV_per_atom": 0.148, "band_gap_eV": 0.0, "magnetic_order": "antiferromagnetic", "net_spin_moment_μB_per_formula_unit": 0.0, "largest_atomic_spin_moment_μB": 2.5}, "notes_on_the_results": {"notes": ["Relaxed FeGe₂: space group I4/mcm, 6 atoms in the primitive cell, 14.57 Å³ per atom, 7.64 g/cm³", "Neighbours: Fe has 2 Fe at 2.46 Å and 8 Ge at 2.57 Å. Ge has 4 Fe at 2.57 Å and 7 Ge (1 at 2.59, 2 at 2.95 and 4 at 3.07 Å).", "Formation energy: 0.148 eV per atom, from ferromagnetic bcc Fe (space group Im-3m) and Ge (space group Fd-3m).", "Magnetism: antiferromagnetic, with no net moment. Spins are parallel out to 2.46 Å, and opposed in all of the Fe–Fe pairs at 4.21 Å and in all at 4.88 Å. The spins form alternating (100) layers, 3.0 Å apart. The moments within atomic spheres, whose radii are about 0.4 of each atom's shortest bond and so grow with it, are Fe ±2.50 μB. r²SCAN searched the magnetic orders from 16 collinear starts, and its best with opposed spins was then relaxed in r²SCANh, as were parallel spins. In r²SCANh it lies 82 meV per Fe below them, give or take 60 on these k-meshes. In r²SCAN itself, the best order with opposed spins lies 68 meV per Fe below parallel spins.", "r²SCAN had relaxed the crystal to 14.32 Å³ per atom.", "Band gap (r²SCANh): none, so it is a metal."]}, "run_times": {"this_calculation": ["r²SCAN single point, 21 runs: from 4 s (6 atoms, 5×5×5 k-mesh, spin-polarised) to 19 s (24 atoms, 128 k-points, spin-polarised, light settings) on 4 vCPUs, summing to 3.4 min.", "r²SCAN single point, 5 runs (spin-polarised): from 7 s (12 atoms, 490 k-points) to 15 s (24 atoms, 108 k-points, light settings) on 16 vCPUs, summing to 56 s.", "r²SCAN relaxation, 2 runs (spin-polarised, 6 steps): 16 s (6 atoms, 8×8×8 k-mesh) and 19 s (24 atoms, 128 k-points) on 16 vCPUs (AMD EPYC).", "r²SCAN relaxation, 2 runs (12 atoms, 250 k-points, spin-polarised): 14 s (5 steps) and 27 s (8 steps) on 4 vCPUs (AMD EPYC).", "r²SCANh single point, 6 runs (spin-polarised): from 63 s (6 atoms, 6×6×6 k-mesh) to 3.9 min (12 atoms, 108 k-points) on 16 vCPUs, summing to 13 min.", "r²SCANh relaxation, 2 runs (spin-polarised): 2.8 min (6 atoms, 6×6×6 k-mesh, 5 steps) and 5.8 min (12 atoms, 108 k-points, 4 steps) on 16 vCPUs (AMD EPYC).", "Together these used 6.5 vCPU-hours."]}}